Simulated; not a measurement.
{"formula": "InP", "space_group": "F-43m", "property": "point defect", "of": {"defect": "As on P's site"}, "method": {"name": "HSE06 supercell at one k-point, with the atoms relaxed from where r²SCAN+rVV10 left them after a search in PBEsol, and corrected for its size, with r²SCAN+rVV10's changes of energy in a larger supercell of 128 atoms", "program": "VASP 6.6.1, with our DFT code for the band gap and the permittivities, and pydefect 0.10.1 for the correction", "known_error": "This sort of defect wasn't checked systematically, but donors' levels deeper than 0.1 eV were 0.3 eV from measured ones on average, and anion vacancies' 0.5 eV; those tests had no larger supercell and no relaxation in the hybrid. This method failed a later check on impurities of many sorts, though it would have passed without the cases in Ge. It missed 11 of 52 measured levels, and we allowed at most a fifth. With each missed one put at a band edge, it was off by 17% of the gap on average, and a guess of mid-gap by 24%. That leaves out 54 more, which it hadn't settled or hadn't been run for. Of the 33 in hosts other than Ge it missed 2, and was off by 9%, against that guess's 24%."}, "notes": ["Charges from +2 to −2 were calculated, in a supercell of 54 atoms whose images lie 12.5 Å apart. There, at one mean-value k-point, away from Γ, VASP relaxed 17 defect structures with PBEsol, and then, with r²SCAN+rVV10, the best at each charge that the defect held. A relaxation stops, often at its first step in the second functional, once it is predicted to gain under 4 meV more in the first or 8 meV in the second, and that gain is counted. One that runs out of steps may have up to 50 meV left. The size correction (after Kumagai and Oba) uses a static permittivity of 12.5.", "An electron that might trap itself beside it wasn't sought. Only the nearest neighbours are listed, so longer bonds may be left out."], "caution": "The crystal's structure or ground state is in some doubt; see the notes after the results.", "values": {"host_band_gap_eV": 1.42, "stable_charges": [0], "transition_levels": []}, "structure": {"cell": {"a": 5.886}, "sites": [["In", "4a", 0, 0, 0], ["P", "4c", 0.25, 0.25, 0.25]], "relaxed_in": "r²SCAN+rVV10", "starting_structure": "a measured one from the Crystallography Open Database"}, "ground_state": {"method": "r²SCAN+rVV10", "program": "our DFT code", "energy_above_hull_meV_per_atom": 0, "magnetic_order": "none"}, "notes_on_the_results": {"notes": ["VASP then relaxed the perfect cell and two of the defect's structures in HSE06, on the same lattice but without dispersion forces. The perfect cell's atoms hardly moved. The valence-band top is the perfect cell's highest level, moved by r²SCAN's step from its k-point to the true top, and the gap of 1.4 eV is HSE06's by our DFT code.", "With r²SCAN+rVV10, VASP also relaxed the states that are stable or nearly so in a larger supercell, of 128 atoms whose images lie 16.6 Å apart, and corrected them likewise. That changed their energies by −0.01 eV at 0. HSE06 wasn't run in that cell, and its energies at those charges are given the same changes.", "The defect is neutral at every Fermi level, with no level found in the gap. No positive state was found to be stable in the gap. No negative state was found to be stable in the gap.", "Counting from the valence-band top, the study from r²SCAN+rVV10's energies, in the same gap, has no level in the gap.", "At a charge of 0, it has 4 In at 2.60 Å, where P had 4 In at 2.55 Å.", "The defect's own relaxation in HSE06 gained 0.02 eV at +2 and 0.00 eV at 0.", "The functionals r²SCAN+rVV10, HSE06 and DD-RSH-CAM agree that this defect stays neutral, with no donor or acceptor level. These results aren't independent: each hybrid starts from r²SCAN+rVV10's structures and spins and tries no other charge, and r²SCAN+rVV10 takes HSE06's band edges.", "The remaining notes are on the crystal's structure and ground state.", "At its size, the gap in r²SCAN+rVV10 is typically 20 to 40% too narrow, by our tests, and can be under half the real one."]}, "run_times": {"this_property": ["Our DFT code, r²SCAN single point, 2 runs (2 atoms): 2 s (6×6×6 k-mesh) and 3 s (9×9×9 k-mesh) on 4 vCPUs (Intel Xeon).", "Our DFT code, r²SCAN single point with band energies, 3 runs (2 atoms): from 4 s (7×7×7 k-mesh, bands at 4 k-points) to 7 s (6×6×6 k-mesh, bands at 45 k-points) on 4 vCPUs, summing to 17 s.", "Our DFT code, HSE06 single point with band energies (2 atoms, 7×7×7 k-mesh, bands at 2 k-points): 11 s on 16 vCPUs (AMD EPYC).", "Our DFT code, r²SCAN DFPT Γ-point phonons, permittivity and Born charges with their ground state (2 atoms, 432 k-points, 2,000-point k-mesh for the density and further k-points of its own for the field's response): 14 s on 4 vCPUs (AMD EPYC).", "pydefect, finite-size charge corrections, 15 runs: 1 to 3 s each on 4 vCPUs (AMD EPYC), summing to 32 s.", "Its runs, timed or not, include those on the perfect crystal, and the semilocal search for the defect's structures."]}}